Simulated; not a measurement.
{"molecule": "AlMe(NiPr2)", "what": "The cross section and rate for the ionisation of (diisopropylamido)(methyl)aluminium by electrons, with its polarisability, in the gas", "formula": "C7H17AlN", "ligands": {"Me": "methyl", "NiPr2": "diisopropylamido"}, "about": "Each species is calculated as one molecule in vacuum, in its lowest form found. Molecules are chosen to fill series, and some have never been made.", "series": ["The ions of MMe(NiPr2), in the gas", "The ions of Al(NiPr2)X, in the gas", "The ions of AlMeX, in the gas"], "method": {"structure": "The lowest form found of the neutral, a doublet, from starts that the learned potential OrbMol-v2 proposed. It was relaxed in ωB97X-D3(BJ), in PySCF.", "cross_section": "The binary-encounter-Bethe (BEB) model of Kim and Rudd (Phys. Rev. A 50, 3954), a formula with no fitted constant, on the binding and kinetic energies of Hartree–Fock orbitals from PySCF 2.15.1. Those are in def2-TZVP. The level with the largest share (97%) of the orbital that ωB97X-D3(BJ)'s ion lacks is moved to ωB97M-V's vertical ionisation energy, as is any that lies above that, and the others keep Hartree–Fock's energies, which are often too deep. The rates depend strongly on those levels, so they're rougher than the peak. It's the total over all the ions that a collision gives, but leaves out excitation followed by autoionisation. Orbitals of like energies are listed together. Atoms beyond Ne have that basis uncontracted, and SBKJC core potentials, after Huo and Kim (Chem. Phys. Lett. 319, 576). Ionisation from those cores is left out.", "on_G₀W₀'s_levels": "The same sum, on ωB97X-D3(BJ)'s orbitals in that basis, with their binding energies from PySCF's G₀W₀ (density-fitted, by analytic continuation), and with no level moved. Each estimates a band of the photoelectron spectrum, without spin–orbit coupling, though beyond about 20 eV a real band often breaks up into satellites. Levels that DFT puts deeper than 40 eV only keep DFT's energies, and are marked so. A level's make-up is Löwdin's, in the free atoms' orbitals. Each spin has levels of its own, which only roughly stand for the ion's multiplets.", "dipole_and_polarisability": "ωB97M-V without its VV10 term, in PySCF, with all electrons in x2c-TZVPPall and diffuse functions. The polarisability is the electronic part alone, from the dipole in small static fields."}, "checks_against_measurements": ["On 13 measured peak cross sections of main-group molecules (etchants, CO2 and halides of Si, Ga, Ge and Sn), BEB on Hartree–Fock's levels is off by a mean of 1.54 Å² (20.6%), and it misses the limits that were set beforehand (20% in values, 50% in their differences, and 85% of those with the right sign). Its mean signed error is -9.8%, and its largest is 3.71 Å². Its differences between related molecules are 38% off, and 10 of the 11 that are clearly not zero have the right sign. On those 13, BEB on G₀W₀'s levels is off by 22.7%, and misses the limits too. On 7 more (alcohols, oxides of nitrogen and C2H2), which are too few to judge, the two are off by 12.5% and 20.6%, or 16.1% and 19.5% with a rough value for SiMe4.", "The rates, and the cross sections away from the peak, aren't checked.", "On 240 measured photoelectron bands up to 20 eV, of 50 small closed-shell molecules with no metal (matched in order), G₀W₀ is off by a mean of 0.24 eV (1.6%) and at most 1.0 eV, which passes the limit of 3% that was set beforehand. On 58 measured first bands of closed shells, many with heavy atoms, G₀W₀ is off by a mean of 0.15 eV (1.3%) and at most 0.5 eV, which passes the limit of 3% that was set beforehand. Radicals' aren't checked.", "On 16 measured polarisabilities (of hydrides, halides, three metallocenes and OsO4), ωB97M-V is off by a mean of 0.31 Å³ (3.6%), which passes the limit of 6% that was set beforehand, as do its trends. It had no case like this one, so this counts as unchecked."], "vertical_ionisation_energy_eV": {"ωB97M-V": 6.69, "PBE0-D3(BJ)": 6.86, "r²SCAN-D4": 6.88, "B2GP-PLYP-D3(BJ)": 6.77, "CCSD(T)": 6.83}, "Hartree–Fock_orbitals_[binding_eV,kinetic_eV,electrons]": [[7.7, 16.0, 1, "moved to the ionisation energy"], [9.2, 42.8, 2], [11.0, 29.8, 1], [11.5, 33.4, 1], [12.2, 30.2, 1], [12.5, 33.6, 2], [12.8, 28.6, 1], [12.8, 34.1, 2], [13.5, 32.2, 4], [14.3, 27.9, 4], [14.5, 25.7, 6], [15.1, 28.0, 2], [15.5, 27.1, 2], [15.9, 27.6, 4], [16.8, 28.7, 2], [17.9, 27.2, 2], [20.2, 34.8, 2], [22.0, 34.9, 2], [24.7, 31.9, 2], [25.2, 34.8, 4], [26.5, 40.2, 2], [28.6, 36.1, 2], [32.2, 43.1, 2], [305.3, 435.9, 14], [422.2, 601.9, 2]], "BEB_cross_section_Å²": {"8 eV": 0.348, "10 eV": 0.947, "12 eV": 1.68, "15 eV": 3.67, "20 eV": 9.05, "30 eV": 16.8, "50 eV": 23.1, "70 eV": 24.2, "100 eV": 23.4, "200 eV": 18.3, "500 eV": 10.6, "1000 eV": 6.41}, "its_peak": {"eV": 72, "Å²": 24.3}, "BEB_rate_coefficient_for_Maxwellian_electrons_m³_per_s": {"kT = 2 eV": {"value": 1.2e-15, "with_the_methods'_highest_and_lowest_ionisation_energies": [1.1e-15, 1.2e-15]}, "kT = 3 eV": {"value": 6.6e-15, "with_the_methods'_highest_and_lowest_ionisation_energies": [6.3e-15, 6.6e-15]}, "kT = 5 eV": {"value": 3.6e-14, "with_the_methods'_highest_and_lowest_ionisation_energies": [3.5e-14, 3.6e-14]}, "kT = 10 eV": {"value": 1.7e-13, "with_the_methods'_highest_and_lowest_ionisation_energies": [1.7e-13, 1.7e-13]}}, "on_G₀W₀'s_levels": {"G₀W₀_levels_[binding_eV,kinetic_eV,electrons,make-up]": [[7.2, 17.3, 1, "45% Al 3p, 30% Al 3s"], [8.2, 43.4, 2, "68% N 2p"], [10.3, 32.7, 1, "53% C 2p"], [10.7, 34.7, 1, "50% C 2p, 21% N 2p"], [11.6, 31.8, 2, "54% C 2p, 34% H 1s"], [11.7, 33.1, 1, "56% C 2p, 30% H 1s"], [12.0, 29.3, 1, "59% C 2p, 26% H 1s"], [12.0, 34.5, 2, "74% C 2p, 24% H 1s"], [12.6, 33.0, 4, "57% C 2p, 30% H 1s"], [13.3, 28.3, 2, "48% C 2p, 28% H 1s"], [13.6, 27.4, 5, "59% C 2p, 37% H 1s"], [13.8, 25.5, 3, "58% C 2p, 37% H 1s"], [14.1, 28.6, 2, "69% C 2p, 27% H 1s"], [14.6, 28.4, 4, "58% C 2p, 24% H 1s"], [14.9, 27.2, 2, "64% C 2p, 28% H 1s"], [15.5, 29.5, 2, "61% C 2p, 20% H 1s"], [16.4, 28.2, 2, "60% C 2p, 20% H 1s"], [18.1, 35.0, 2, "34% C 2p, 26% H 1s"], [19.7, 35.7, 2, "30% C 2s, 28% H 1s"], [21.7, 32.7, 2, "52% C 2s, 38% H 1s"], [22.2, 35.7, 4, "48% C 2s, 33% H 1s"], [23.0, 41.3, 2, "36% C 2s, 22% H 1s"], [24.8, 37.0, 2, "61% C 2s, 21% H 1s"], [27.2, 43.5, 2, "36% C 2s, 34% N 2s"], [279.4, 435.5, 14, "99% C 1s", "DFT's"], [391.2, 601.4, 2, "100% N 1s", "DFT's"]], "BEB_cross_section_Å²": {"8 eV": 0.162, "10 eV": 0.895, "12 eV": 1.8, "15 eV": 4.69, "20 eV": 11.0, "30 eV": 19.6, "50 eV": 26.2, "70 eV": 27.2, "100 eV": 26.1, "200 eV": 20.2, "500 eV": 11.7, "1000 eV": 7.01}, "its_peak": {"eV": 69, "Å²": 27.2}, "BEB_rate_coefficient_for_Maxwellian_electrons_m³_per_s": {"kT = 2 eV": 1.2e-15, "kT = 3 eV": 7.4e-15, "kT = 5 eV": 4.2e-14, "kT = 10 eV": 2e-13}, "agreement": "Its first level, at 7.22 eV, is 8% above ωB97M-V's vertical ionisation energy. Its peak is 12% above that on Hartree–Fock's levels, and its rate at kT = 3 eV is 12% above theirs."}, "in_ωB97M-V": {"dipole_moment_D": 0.82, "mean_polarisability_Å³": 20.2}, "atoms_in_ωB97X-D3(BJ)_Å": "Al 0.000 0.000 0.000; C 0.169 1.302 1.476; H 0.792 0.888 2.288; H -0.823 1.533 1.904; H 0.625 2.251 1.151; C 0.420 -3.147 -1.164; C -0.916 -2.676 -0.582; C -1.888 -2.259 -1.690; N -0.723 -1.595 0.397; C -1.167 -1.887 1.770; C -2.678 -2.128 1.861; C -0.371 -3.029 2.414; H 0.911 -2.323 -1.711; H 0.281 -3.984 -1.869; H 1.099 -3.472 -0.361; H -1.366 -3.536 -0.060; H -2.853 -1.948 -1.263; H -2.067 -3.082 -2.402; H -1.478 -1.405 -2.257; H -0.954 -0.980 2.361; H -2.990 -2.266 2.909; H -3.231 -1.272 1.444; H -2.980 -3.031 1.305; H -0.536 -3.985 1.891; H -0.672 -3.171 3.465; H 0.707 -2.809 2.389", "run_times": ["ωB97X-D3(BJ) relaxations of a neutral species, with its vibrations, and its single points in four functionals and with spin–orbit coupling, and its ions at that structure, its Hartree–Fock orbitals and its dipole in small fields, in PySCF (26 atoms): 2,548 s on 8 vCPUs (Intel Xeon).", "ωB97X-D3(BJ) single points of a neutral and its cation, with the neutral's Hartree–Fock orbitals and G0W0 levels, in PySCF (26 atoms): 328 s on 8 vCPUs (Intel Xeon)."]}